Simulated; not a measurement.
{"formula": "Se2S", "space_group": "P1", "property": "large polarons", "method": {"name": "r²SCAN+rVV10, by Fröhlich's model and Feynman's solution of it, from the band masses, the Born charges and the vibrations at Γ, with the response to a field in r²SCAN", "program": "dft", "known_error": "In our tests on six simple semiconductors and halides, the electrons' coupling lay within 20% of the value that follows from measurements in five (listed by Devreese, arXiv:cond-mat/0004497) and was half of it in CuCl (whose measured phonon we took from memory), and holes, edges of d or f bands and compounds of Pb, Bi or Po weren't tested."}, "notes": ["Spin–orbit coupling is left out. Where an edge is made of the levels of Se, other than s levels, it can change that carrier's mass severalfold, and the other values change with the mass.", "Masses are in electron masses, at the polar phonons' energy from each band edge, and α is the Fröhlich coupling. The model leaves out short-range forces, which can trap a carrier whatever its α.", "Here k is in the reciprocal vectors of the cell that is given.", "The remaining notes are on the crystal's structure and ground state.", "The gap in r²SCAN+rVV10 is typically 20 to 30% too narrow, by our tests."], "caution": "Some of these results are doubtful; see the notes after them.", "values": {"electron_frohlich_coupling": null, "electron_polaron_binding_meV": null, "electron_polaron_mass_m_e": null, "hole_frohlich_coupling": null, "hole_polaron_binding_meV": null, "hole_polaron_mass_m_e": null, "mean_longitudinal_polar_phonon_meV": null}, "structure": {"cell": {"a": 5.68, "b": 5.726, "c": 5.584, "alpha": 81.74, "beta": 88.68, "gamma": 78.94}, "sites": [["Se", "1a", 0, 0, 0], ["Se", "1a", 0.0288, 0.5848, 0.1151], ["Se", "1a", 0.4522, 1.001, 0.5598], ["Se", "1a", 0.631, 0.5391, 0.1909], ["S", "1a", 0.0604, 0.0471, 0.6067], ["S", "1a", 0.5773, 0.6106, 0.5678]], "relaxed_in": "r²SCAN+rVV10", "starting_structure": "a calculated one from the Alexandria database"}, "ground_state": {"method": "r²SCAN+rVV10", "program": "dft", "energy_above_hull_meV_per_atom": 59, "magnetic_order": "none"}, "notes_on_the_results": {"notes": ["A polar vibration is so soft that the coupling depends on small errors in the forces. The lowest polar one lies at 41 cm⁻¹, and its kinetic energy is 79% Se and 21% S. Adding (2.5 meV)² to the square of each vibration's energy changes the coupling by more than our limit of 8%.", "ε∞ is 5.99 and ε₀ is 6.06, and 1/ε∞ − 1/ε₀, as a mean over directions, is 0.00218. The longitudinal polar modes that screen most lie between 6 and 44 meV. One mean stands for them only roughly. Of all this, only ε∞ counts as a value.", "Electrons, at a point near k = (0.51, 0.28, 0.52): the conductivity mass is 0.39, and α uses ⟨√m⟩² = 0.45. Summed over the polar modes, α is 0.04, and with a mean phonon of 21 meV the length √(ħ/2mω) is 20.1 Å. The polaron is bound by 0.86 meV, and its mass is 0.39. With the band's anisotropy, the coupling is taken to add to the polaron's mass as α = 0.05 would in a round band. By direction and band, the masses run from about 0.22 to 1.5 or more, so one mass stands for them only roughly. None of these numbers for the electrons counts as a value, since they rest on that soft vibration.", "Holes, at a point near k = (0.17, 0.49, −0.19): the conductivity mass is 1.4, and α uses ⟨√m⟩² = 1.4. Summed over the polar modes, α is 0.07, and with a mean phonon of 20 meV the length √(ħ/2mω) is 11.6 Å. The polaron is bound by 1.5 meV, and its mass is 1.4. None of these numbers for the holes counts as a value, since they rest on that soft vibration, and since in r²SCAN+rVV10 another valley at a point near k = (0.4, 0.2, 0.34), or a flat stretch of the band, lies within 0.05 eV of their edge, and the model leaves that out.", "With so narrow a calculated gap, ε∞ and a light band's mass can be far off, and the polarons' values with them.", "The remaining notes are on the crystal's structure and ground state.", "The crystal's relaxation moved far from the starting structure.", "Another structure of this formula, one built by analogy with a form of TeSe₂, in space group C2, lies 24 meV per atom below the crystal."]}, "run_times": {"this_property": ["r²SCAN+rVV10 finite-difference Γ-point phonons with their ground state (6 atoms, 144 k-points): 92 s on 16 vCPUs (AMD EPYC).", "r²SCAN DFPT permittivity and Born charges with their ground state (6 atoms, 144 k-points, further k-points of its own for the field's response): 60 s on 16 vCPUs (AMD EPYC).", "r²SCAN+rVV10 single point with band energies, 2 runs (6 atoms, 60 k-points): 15 s (bands at 393 k-points) and 15 s (bands at 392 k-points) on 16 vCPUs (AMD EPYC).", "r²SCAN+rVV10 single point with band energies, 3 runs (6 atoms, 60 k-points): from 9 s (bands at 8 k-points) to 13 s (bands at 15 k-points) on 4 vCPUs (AMD EPYC), summing to 32 s.", "Together these used 51 vCPU-minutes."]}}